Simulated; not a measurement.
{"formula": "TlAgPdBr5", "space_group": "C2/c", "property": "plasma frequency and Fermi velocity", "method": {"name": "r²SCAN+rVV10", "program": "The DFT code and BoltzTraP2 26.3.1", "known_error": "In our tests on 28 metals, its plasma frequencies missed the measured ones by 13% in the median and were mostly too high, most of all in the magnets Fe and FeSn, at 1.7 and 2.6 times the measured."}, "notes": ["The remaining notes are on the crystal's structure and ground state.", "r²SCAN+rVV10 puts Cu's and Ag's filled d levels too high, so such a compound's gap is typically 1 to 2 eV too narrow, and can close."], "caution": "Some of these results are doubtful; see the notes after them.", "values": {"plasma_frequency_eV": null, "rms_fermi_velocity_1e5_m_per_s": null, "resistivity_times_mean_free_path_1e-16_ohm_m2": null}, "structure": {"cell": {"a": 9.291, "b": 10.709, "c": 10.753, "beta": 115.24}, "sites": [["Tl", "4e", 0, 0.0897, 0.25], ["Ag", "4e", 0, 0.5035, 0.25], ["Pd", "4c", 0.25, 0.25, 0], ["Br", "4e", 0, 0.776, 0.25], ["Br", "8f", 0.0552, 0.3306, 0.0846], ["Br", "8f", 0.2079, 0.0338, 0.0619]], "relaxed_in": "r²SCAN+rVV10", "starting_structure": "a calculated one from the Alexandria database"}, "ground_state": {"method": "r²SCAN+rVV10", "program": "dft", "energy_above_hull_meV_per_atom": 56, "magnetic_order": "none"}, "notes_on_the_results": {"notes": ["The sums over the Fermi surface are at 300 K, without spin–orbit coupling. The plasma frequency is Drude's, unscreened. All electrons are taken to have one mean free path λ, which isn't calculated. Correlations that make electrons heavier are left out. The figures below failed a check, so they are only a guide, and aren't given as values.", "The plasma frequency is 2.97 eV along [101], 0.26 along b and 0.23 at 9° from [10−1], with a root mean square of 1.73. The root-mean-square velocity is 6.65 × 10⁵ m/s. On their own k-mesh, these sums have 0.078 states per eV and atom at the Fermi level.", "The resistivity times λ is 40.7 × 10⁻¹⁶ Ω m² along [101], 3000 along b and 3700 at 9° from [10−1], with a harmonic mean of 119. A product of over 999 isn't given as a value, since it is only rough, and the k-mesh's noise can make it far too low.", "These figures aren't quite converged: between the two densest k-meshes that were used, the lowest, the middle and the highest plasma frequency differ by 0.02, 0.07 and 0.05 eV, and their root mean square by 2%.", "These figures fail our check of the slopes at some points, where the interpolated ones are about 8% too shallow."]}, "run_times": {"this_property": ["r²SCAN+rVV10 single point with band energies, 39 runs (16 atoms, 96 k-points): from 14 s (bands at 55 k-points) to 3.4 min (bands at 893 k-points) on 16 vCPUs, summing to 52 min.", "BoltzTraP2, band interpolation and Boltzmann transport, 5 runs (16 atoms): from 2 s (4 bands, 55 irreducible k-points) to 29 s (5 bands, 2,714 irreducible k-points) on 4 vCPUs (AMD EPYC), summing to 42 s.", "BoltzTraP2, band interpolation and Boltzmann transport, 2 runs (16 atoms, 5 bands): 2.0 min (7,146 irreducible k-points) and 11 min (16,347 irreducible k-points) on 32 vCPUs.", "Together these used 21 vCPU-hours."]}}